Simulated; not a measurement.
{"formula": "Na2LiNpCl8", "space_group": "P2/m", "property": "refractive index and optical absorption", "method": {"name": "r²SCAN+rVV10 by independent particles, moved to HSE06's gap, without excitons, local fields, phonons or spin–orbit coupling", "program": "dft", "known_error": "We have no test on magnets, and in our tests on 54 other crystals with direct gaps over 1.2 eV, it missed the refractive index measured below the gap by 3% on average."}, "notes": ["Spin–orbit coupling, which is left out, splits a partly filled f shell, and may change the gap and this spectrum markedly.", "The onsets share the error of HSE06's gap. We have no test on such magnets, and in our tests on four magnetic dioxides of actinides HSE06 missed the measured gap by 0.3 eV on average.", "Coordinates of k are in the reciprocal axes of the conventional cell.", "The remaining notes are on the crystal's structure and ground state.", "A partly filled 5f shell has several states in r²SCAN, and a calculation can end in one that is up to 0.1 eV per atom above the lowest, with another gap and another ranking of the magnetic orders.", "The ground state's moments on neptunium are the spins alone, without the orbital moments that spin–orbit coupling brings. The real moments on neptunium, and their order, may be quite different, or they may vanish.", "r²SCAN puts the filled 5f levels of neptunium too high and the empty ones too low, so the real gap may be much wider than r²SCAN's, as it was by 1.5 to 2 eV in our tests of three dioxides.", "r²SCAN+rVV10 can choose the wrong magnetic order, or give one to a crystal that really has none."], "caution": "Some of these results are doubtful; see the notes after them.", "values": {"refractive_index_at_long_wavelengths": 1.93, "electronic_permittivity": 3.72, "refractive_index_at_589_nm": 1.79, "refractive_index_at_589_nm_by_polarisation": {"along b": 1.73, "at 24° from a": 1.72, "at 29° from c": 1.93}, "birefringence_at_long_wavelengths": 0.132, "birefringence_at_589_nm": 0.213, "abbe_number": null, "onset_of_direct_absorption_at_1_per_μm_eV": 1.45, "onset_above_band_gap_eV": 0.08, "onset_of_direct_absorption_at_10_per_μm_eV": 1.57, "direct_absorption_at_589_nm_per_μm": 6.2, "efficiency_of_an_ideal_solar_cell_0.5_μm_thick_by_direct_absorption_percent": 30.0}, "structure": {"cell": {"a": 6.021, "b": 8.124, "c": 6.394, "beta": 94.59}, "sites": [["Na", "2i", 0, 0.2199, 0], ["Li", "1g", 0.5, 0, 0.5], ["Np", "1h", 0.5, 0.5, 0.5], ["Cl", "2m", 0.2515, 0, 0.2085], ["Cl", "2n", 0.239, 0.5, 0.1662], ["Cl", "4o", 0.2683, 0.2797, 0.6513]], "relaxed_in": "r²SCAN+rVV10", "starting_structure": "a calculated one from the Alexandria database"}, "ground_state": {"method": "r²SCAN+rVV10", "program": "dft", "energy_above_hull_meV_per_atom": 86, "magnetic_order": "ferromagnetic", "kind_of_order_is_decided_in_this_method": false}, "notes_on_the_results": {"notes": ["Every transition is moved up by 0.84 eV, which makes the least direct gap 1.44 eV, as in HSE06. The band gap in HSE06 is 1.37 eV, and without phonons nothing is absorbed between the two.", "The transition across r²SCAN+rVV10's least direct gap, at the zone-boundary point k = (0.5, 0.5, −0.5), is forbidden or nearly so: its Kane energy 2|p|²/m is under 0.01 eV. No transition at that point up to 3.0 eV higher has a mean Kane energy of 1 eV.", "The polarisations' onsets lie close together: their spread, from where one reaches 1 per μm to where all do, is 0.06 eV.", "Up to 8 eV, the mean ε₂, smoothed by 0.1 eV, has 6 peaks, of which the lowest in energy and the most prominent are 1.5 at 1.6 eV, 1.8 at 3.2 eV, 2.8 at 5.2 eV and 2.1 at 6.6 eV.", "Light of 589 nm lies above the direct gap, so the index there is the real part of a complex one, which we haven't tested and which can change fast with the wavelength. The mean index rises by 0.0196 from 656 to 486 nm, for an Abbe number of 40.7, which doesn't count, since the crystal absorbs at or near those wavelengths.", "Sunlight (AM1.5G) offers 33.9 mA/cm² above the band gap of 1.37 eV, of which a film 500 nm thick on a mirror, with no reflection at its front, absorbs 30.3 by direct transitions. With only the radiative loss of a perfect absorber with that gap, a film's efficiency would be 30.0%. That is as uncertain as the absorption near the edge.", "The shift exceeds the gap that it corrects, so the strength of the absorption near the edge is uncertain. Where that absorption is strong, the index is uncertain too, even at long wavelengths. In a magnet one shift for all transitions is crude, and those within an ion's own shell, which colour many such crystals, are missing. With Np, spin–orbit coupling could lower the edge by anything from almost nothing to about 1.2 eV, and no value from this spectrum is corrected for that. If p, d or f levels of Np form a band edge, spin–orbit coupling mixes them, which can brighten a weak or forbidden transition, though not one that parity forbids. r²SCAN+rVV10 misplaces the f levels of Np, so the transitions from or to them are unreliable.", "The remaining notes are on the crystal's structure and ground state.", "The magnetic order is undecided, since the lowest states are too close to rank with confidence.", "The gap depends on the order: in r²SCAN+rVV10 and on the same k-points, another state, with opposed spins and no net moment, has a gap that is 0.06 eV wider."]}, "run_times": {"this_property": ["HSE06 single point with band energies, 2 runs (12 atoms, 24 k-points, bands at 4 k-points, spin-polarised): 9.1 to 11 min each on 16 vCPUs (Intel Xeon).", "PBEsol+U single point, 2 runs (12 atoms, 8 k-points, spin-polarised): 9 to 70 s each on 4 vCPUs (Intel Xeon).", "PBEsol+U search for the lowest filling of the orbitals (12 atoms, 8 k-points, spin-polarised, light settings): 94 s on 4 vCPUs (Intel Xeon).", "r²SCAN+rVV10 single point with independent-particle optics, 2 runs (12 atoms, 128 k-points, spin-polarised): 63 s (1 k-point for the optics, 31 empty bands) and 5.2 min (69 empty bands, k·p interpolation between the k-points) on 16 vCPUs (Intel Xeon).", "Together these used 7.3 vCPU-hours."]}}